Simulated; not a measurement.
{"material": "amorphous Ti₀.₆Pr₀.₄O₁.₈ on GaN", "family": "amorphous insulators on GaN and silicon carbide", "design": {"channel": "GaN", "host": "Ti", "guest": "Pr", "share": 0.4, "nitrogen": 0}, "what": "band alignment of amorphous Ti₀.₆Pr₀.₄O₁.₈ on GaN(0001)", "method": "The line-up is the mean of 10 stacks in r²SCAN, and the insulator's edges are the median of 6 vibrating cells in dielectric-dependent PBE0. All were quenched with the learned potential PET-MAD. The channel's edges are HSE06's, with spin–orbit coupling. The code is our DFT code, but for the channel's lattice and spin–orbit shift and the permittivity, which are VASP's. The interfaces are abrupt, with no interlayer. A stack has a gap if r²SCAN gives it over 0.3 eV at its one k-point. The others are averaged in, and the barriers are unsound if they are the majority. The optical permittivity is from r²SCAN in VASP.", "check_against_measurements": {"summary": "Barriers for holes were compared with 18 photoemission values from three groups, mostly of simple oxides on GaN. A change of insulator within one group's values was 0.63 eV off, against 1.03 eV for predicting no change, but among the metal oxides alone it was hardly better than predicting no change. Barriers for electrons failed the same check (1.6 eV off, no better than no change), and oxynitrides, the interface's own dipole and the other properties are unchecked.", "properties": {"barrier for holes": {"bar": "missed, with an error in a change of 0.63 eV, where 0.5 was allowed and predicting no change gives 1.03", "least_change_taken_as_resolved": "0.65 eV"}}, "failed": {"barrier for electrons": "an error in a change of 1.63 eV, against a bar of 0.50 and 1.60 for predicting no change"}}, "known_limit": "Against 12 measured cases on GaN and SiC, ten of this method's conduction edges were within about 0.8 eV, as often high as low. MgO's was about 3 eV too low, and that of an oxide of Al and Ti 1.5 eV too high. So a change in the barrier for electrons between insulators was no better than predicting none. Where our DFT code holds a lanthanide's 4f shell in the core, it uses pslibrary's PAW files with an added f projector. That projector was set by agreement with VASP, so a repeat in VASP isn't wholly independent.", "caveats": ["The learned potential treated Pr as La. DFT has Pr with its 4f shell in the core, so the edges leave out any 4f levels.", "By our own rule, a cell is partly crystallised if its cations' strongest Bragg peak is over half a perfect crystal's. Glassy ones have 0.15 to 0.4 of it, and some lie between.", "The hybrid's gaps of these glasses can miss those of real films by about 2 eV either way. Silica's is 9.9 eV against a measured 8.9 (Afanas'ev and Stesmans, 2000), and MgO's barriers on GaN are 2.3 eV for holes and 0.1 for electrons, against a measured 1.2 and 2.8 (Supardan and colleagues, 2019)."], "against_photoemission": "This very pair wasn't compared. In the check's TiO₂ on GaN, the insulator's conduction edge over the channel's valence edge is 0.53 eV above one group's measured value, and the barrier for holes is 0.34 eV above one group's measured value. This design may miss by another amount.", "percent_of_stacks_with_a_gap": 100.0, "channel_gap_ev": 3.154, "values": {"electron_barrier_ev": 1.156, "hole_barrier_ev": 0.831, "insulator_gap_ev": 5.141, "density_g_cm3": 4.848, "optical_permittivity": 4.347}, "standard_errors_of_sampling": {"electron_barrier_ev": 0.121, "hole_barrier_ev": 0.117, "insulator_gap_ev": 0.19, "density_g_cm3": 0.051, "optical_permittivity": 0.061}, "partly_crystallised_but_counted_with_the_rest": {"stacks": "0 of 10", "cells_of_the_glass": "0 of 6"}, "definitions": "The barrier for holes is the channel's valence edge less the insulator's, and that for electrons is the insulator's conduction edge less the channel's. By our own rule, the glass's valence edge passes over one filled level for every 20 anions, which in oxides usually puts it 0.2 to 0.7 eV under the highest, and with nitrogen can put it further. Its conduction edge passes over up to as many empty levels that are spread over fewer than ten atoms.", "run_times": ["r²SCAN and HSE06 on the channel's crystal in our DFT code (4 atoms): 11 s on 16 vCPUs (Intel Xeon).", "melt, quench and vibrations of the glass with PET-MAD, 6 runs (98 atoms): 2,115 to 2,864 s each on 4 vCPUs (AMD EPYC).", "r²SCAN relaxation of the glass in our DFT code, 6 runs (98 atoms): 189 to 895 s each on 16 vCPUs (AMD EPYC).", "levels of the glass in our DFT code, once with HSE06 and twice with dielectric-dependent PBE0, 6 runs (98 atoms): 251 to 770 s each on 16 vCPUs (AMD EPYC, Intel Xeon).", "melt and quench of the insulator on the channel with PET-MAD, 10 runs (275 atoms): 1,199 to 3,864 s each on 16 vCPUs (AMD EPYC).", "r²SCAN relaxation of the stack in our DFT code, 10 runs (365 atoms): 576 to 1,372 s each on 16 vCPUs (AMD EPYC, Intel Xeon)."]}